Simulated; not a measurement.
{"formula": "InAl11O17", "space_group": "P6_3/mmc", "property": "large polarons", "method": {"name": "r²SCAN, by Fröhlich's model and Feynman's solution of it, from the band masses, the Born charges and the vibrations at Γ", "program": "dft", "known_error": "In our tests on six simple semiconductors and halides, the electrons' coupling lay within 20% of the value that follows from measurements in five (listed by Devreese, arXiv:cond-mat/0004497) and was half of it in CuCl (whose measured phonon we took from memory), and holes, edges of d or f bands and compounds of Pb, Bi or Po weren't tested."}, "notes": ["Spin–orbit coupling is left out. Where an edge is made of the levels of In, other than s levels, it can change that carrier's mass severalfold, and the other values change with the mass.", "Masses are in electron masses, at the polar phonons' energy from each band edge, and α is the Fröhlich coupling. The model leaves out short-range forces, which can trap a carrier whatever its α.", "The remaining notes are on the crystal's structure and ground state.", "The gap in r²SCAN is typically 20 to 30% too narrow, by our tests."], "caution": "Some of these results are doubtful; see the notes after them.", "values": {"electron_frohlich_coupling": 6.96, "electron_polaron_binding_meV": null, "electron_polaron_mass_m_e": null, "hole_frohlich_coupling": 11.6, "hole_polaron_binding_meV": null, "hole_polaron_mass_m_e": null, "mean_longitudinal_polar_phonon_meV": 53}, "structure": {"cell": {"a": 5.597, "c": 22.855}, "sites": [["In", "2c", "1/3", "2/3", 0.25], ["Al", "2a", 0, 0, 0], ["Al", "4f", "1/3", "2/3", 0.5247], ["Al", "4f", "1/3", "2/3", 0.6752], ["Al", "12k", 0.1673, 0.3346, 0.1053], ["O", "2d", "1/3", "2/3", 0.75], ["O", "4e", 0, 0, 0.1396], ["O", "4f", "1/3", "2/3", 0.0548], ["O", "12k", 0.157, 0.314, 0.5491], ["O", "12k", 0.4985, 0.997, 0.1436]], "relaxed_in": "r²SCAN", "starting_structure": "a calculated one from the Materials Project"}, "ground_state": {"method": "r²SCAN", "program": "dft", "energy_above_hull_meV_per_atom": 38, "magnetic_order": "none"}, "notes_on_the_results": {"notes": ["ε∞ is 3.07 and ε₀ is 14.5, and 1/ε∞ − 1/ε₀, as a mean over directions, is 0.254. The longitudinal polar modes that screen most lie between 10 and 109 meV. One mean stands for them only roughly.", "Electrons, at M: the conductivity mass is 1.5, and α uses ⟨√m⟩² = 2.2, over 2 bands. Summed over the polar modes, α is 6.96, and with a mean phonon of 52 meV the length √(ħ/2mω) is 5.8 Å. The polaron is bound by 419 meV, and its mass is 140. With the band's anisotropy, the coupling is taken to add to the polaron's mass as α = 9.58 would in a round band. The bands' mixing, which is left out, would make the polaron heavier. By direction and band, the masses run from about 1.0 to 89 or more, so one mass stands for them only roughly. The polaron's binding and mass count as no value, since so strongly coupled a carrier may well trap itself and hop, which a large polaron's model doesn't describe.", "Holes, at K: the conductivity mass is 4.0, and α uses ⟨√m⟩² = 6.1, over 2 bands. Summed over the polar modes, α is 11.63, and with a mean phonon of 52 meV the length √(ħ/2mω) is 3.5 Å. The polaron is bound by 895 meV, and its mass is 3700. With the band's anisotropy, the coupling is taken to add to the polaron's mass as α = 15.54 would in a round band. The bands' mixing, which is left out, would make the polaron heavier. By direction and band, the masses run from about 2.5 to 190 or more, so one mass stands for them only roughly. The polaron's binding and mass count as no value, since so strongly coupled a carrier may well trap itself and hop, which a large polaron's model doesn't describe."]}, "run_times": {"this_property": ["r²SCAN DFPT Γ-point phonons, permittivity and Born charges with their ground state (58 atoms, 16 k-points, further k-points of its own for the field's response): 2.4 min on 16 vCPUs (AMD EPYC).", "r²SCAN single point with band energies, 2 runs (58 atoms, 16 k-points): 22 s (bands at 49 k-points) and 25 s (bands at 57 k-points) on 16 vCPUs (AMD EPYC).", "r²SCAN single point with band energies (58 atoms, 16 k-points, bands at 1 k-point): 13 s on 4 vCPUs (AMD EPYC).", "Together these used 52 vCPU-minutes."]}}